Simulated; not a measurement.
{"formula": "Ba2CuPuO6", "space_group": "I4/m", "property": "effective masses", "method": {"name": "r²SCAN without spin–orbit coupling or phonons, as the bare bands' conductivity masses, averaged over each edge's carriers at 300 K", "program": "The DFT code and BoltzTraP2 26.3.1"}, "notes": ["A carrier's mass is the harmonic mean over directions.", "The distance to the next band is the least at one k-point, among the states within 0.1 eV of the edge.", "The moments are held in their order, which a real crystal may have lost at 300 K. Another order, even of nearly the same energy, can halve or double a heavy mass.", "Values are capped at 50 mₑ. A heavier mass is only rough, and the interpolation's noise can make it far too light.", "In reality an actinide's 5f bands are much changed by spin–orbit coupling and by correlation, which are left out, so the figures for any edge that is made of them are only a rough guide.", "The remaining notes are on the crystal's structure and ground state.", "With spin–orbit coupling a gap in r²SCAN is usually too narrow, so it needn't be nearer the real one than the gap without.", "r²SCAN can choose the wrong magnetic order, or give one to a crystal that really has none."], "caution": "Some of these results are doubtful; see the notes after them.", "structure": {"cell": {"a": 5.744, "c": 8.796}, "sites": [["Ba", "4d", 0, 0.5, 0.25], ["Cu", "2a", 0, 0, 0], ["Pu", "2b", 0, 0, 0.5], ["O", "4e", 0, 0, 0.2779], ["O", "8h", 0.2212, 0.2611, 0]], "relaxed_in": "r²SCAN", "starting_structure": "a calculated one, made by putting other elements into a structure from the Materials Project or the Crystallography Open Database and relaxing it with the learned potential PET-OMat"}, "values": {"electron_mass_mₑ": 10, "electron_masses_by_direction_mₑ": {"in the ab plane": 6.9, "along c": "over 50"}, "electron_density_of_states_mass_mₑ": 19, "effective_density_of_conduction_states_at_300_K_per_cm3": 2e+21, "distance_to_the_next_conduction_band_of_its_spin_eV": 0.34, "hole_mass_mₑ": 16, "hole_masses_by_direction_mₑ": {"in the ab plane": 11, "along c": "over 50"}, "hole_density_of_states_mass_mₑ": 16, "effective_density_of_valence_states_at_300_K_per_cm3": 1.7e+21, "distance_to_the_next_valence_band_of_its_spin_eV": 0.23}, "ground_state": {"method": "r²SCAN", "program": "dft", "energy_above_hull_meV_per_atom": 5, "magnetic_order": "antiferromagnetic", "kind_of_order_is_decided_in_this_method": false}, "notes_on_the_results": {"notes": ["Electrons: 6.94 mₑ in the ab plane and 3200 along c, with a harmonic mean of 10.4. Their density-of-states mass, with all bands and valleys, is 18.8 mₑ. At the edge's own wavevector, the next band of its spin lies 0.49 eV higher. Among the states within 0.1 eV of the edge, that vertical distance falls to about 0.34 eV.", "Holes: 10.6 mₑ in the ab plane and 790 along c, with a harmonic mean of 15.7. Their density-of-states mass, with all bands and valleys, is 16.4 mₑ. At the edge's own wavevector, the next band of its spin lies 0.23 eV lower. Among the states within 0.1 eV of the edge, that vertical distance is no smaller.", "The gap of these bands, 0.98 eV, is well under HSE06's, 2.83, but HSE06 can overstate the gaps of such compounds, so either may be the nearer.", "The magnetic cell is twice as large as the crystal's primitive cell. That folds the bands, so the next band can be the same one, brought from another wavevector.", "The remaining notes are on the crystal's structure and ground state.", "The magnetic order is undecided, since the lowest states are too close to rank with confidence.", "Without a U, the gap in r²SCAN of a compound with moments on an open d shell can be several times too narrow."], "on_the_method": {"known_error": "We have no test on magnets or on bands as narrow as its electrons' and holes', whose masses depend strongly on the functional, and whose real carriers often hop as small polarons."}}, "run_times": {"this_property": ["r²SCAN single point with band energies, 5 runs (20 atoms, 150 k-points, spin-polarised): from 43 s (bands at 35 k-points) to 1.8 min (bands at 320 k-points) on 16 vCPUs (AMD EPYC), summing to 6.0 min.", "BoltzTraP2, band interpolation and Boltzmann transport (20 atoms, 18 bands, 219 irreducible k-points): 8 s on 4 vCPUs (AMD EPYC).", "Together these used 97 vCPU-minutes."]}}